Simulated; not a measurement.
{"formula": "CsCuGeF6", "space_group": "C2", "property": "spin–orbit splittings at the band edges", "method": {"name": "r²SCAN with spin–orbit coupling", "program": "dft", "known_error": "In our tests on 11 semiconductors with no atom heavier than tellurium, r²SCAN's split-off energies were typically 5% under the measured ones (in Carrier and Wei, arXiv:cond-mat/0403409), while its gaps are usually too narrow, and its spin splittings have had only one test against measurement (Sakano et al., arXiv:1205.3005)."}, "notes": ["The bands, and so the gap, were made self-consistent with spin–orbit coupling, with no atom moved.", "Coordinates of k are in the reciprocal axes of the conventional cell.", "The remaining notes are on the crystal's structure and ground state.", "r²SCAN puts Cu's and Ag's filled d levels too high, so such a compound's gap is typically 1 to 2 eV too narrow, and can close."], "values": {"r²SCAN_gap_without_the_coupling_eV": 2.05, "r²SCAN_gap_with_the_coupling_eV": 2.03, "valence_top_at": "near k = (0.02, 1, −0.46)", "conduction_bottom_at": "Γ", "valence_spin_splitting_meV": 0, "valence_spin_splitting_coefficient_α_eV_Å": "under 0.05", "conduction_spin_splitting_meV": 0, "conduction_spin_splitting_coefficient_α_eV_Å": "under 0.05"}, "structure": {"cell": {"a": 5.68, "b": 9.853, "c": 5.947, "beta": 91.24}, "sites": [["Cs", "2a", 0, 0, 0], ["Cu", "2b", 0, 0.342, 0.5], ["Ge", "2b", 0, 0.6884, 0.5], ["F", "4c", 0.1796, 0.5613, 0.3767], ["F", "4c", 0.1832, 0.7021, 0.7465], ["F", "4c", 0.1889, 0.8225, 0.3766]], "relaxed_in": "r²SCAN", "starting_structure": "a calculated one from the Alexandria database"}, "ground_state": {"method": "r²SCAN", "program": "dft", "energy_above_hull_meV_per_atom": 83, "magnetic_order": "none"}, "notes_on_the_results": {"notes": ["Without the coupling, neither edge is a threefold level that lies clear of the other bands, so no split-off energy is given.", "Spins at the valence edge: the band's two branches lie within 1 meV of each other. Near the zone-boundary point k = (0, 1, 0.5) they have no splitting that is linear in k, or one with a coefficient under 0.05 eV Å. The fit gives about 0.006, which is too small to be resolved here.", "Spins at the conduction edge: the band's two branches lie within 1 meV of each other. Near Γ they have no splitting that is linear in k, or one with a coefficient under 0.05 eV Å. The fit gives about 0.007, which is too small to be resolved here."]}, "run_times": {"this_property": ["r²SCAN+SOC single point with band energies (9 atoms, 60 k-points, with a search for the band edges over many further k-points): 24 s on 16 vCPUs (Intel Xeon)."]}}